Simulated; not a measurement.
{"formula": "BaSr2TeO6", "space_group": "R-3", "property": "spin–orbit splittings at the band edges", "method": {"name": "r²SCAN with spin–orbit coupling", "program": "dft", "known_error": "In our tests on 11 semiconductors with no atom heavier than tellurium, r²SCAN's split-off energies were typically 5% under the measured ones (in Carrier and Wei, arXiv:cond-mat/0403409), while its gaps are usually too narrow, and its spin splittings have had only one test against measurement (Sakano et al., arXiv:1205.3005)."}, "notes": ["The bands, and so the gap, were made self-consistent with spin–orbit coupling, with no atom moved.", "The crystal has an inversion, which with time reversal keeps every level twofold, so no band's spins are split.", "Coordinates of k are in the reciprocal axes of the conventional cell.", "The remaining notes are on the crystal's structure and ground state.", "The gap in r²SCAN is typically 20 to 30% too narrow, by our tests."], "structure": {"cell": {"a": 6.234, "c": 14.43}, "sites": [["Ba", "3a", 0, 0, 0], ["Sr", "6c", 0, 0, 0.2692], ["Te", "3b", 0, 0, 0.5], ["O", "18f", 0.0247, 0.2636, 0.5789]], "relaxed_in": "r²SCAN", "starting_structure": "a calculated one from the Open Quantum Materials Database"}, "values": {"r²SCAN_gap_without_the_coupling_eV": 3.95, "r²SCAN_gap_with_the_coupling_eV": 3.96, "valence_top_at": "zone-boundary point k = (0.5, 0, 0.5)", "conduction_bottom_at": "Γ", "valence_spin_splitting_meV": 0, "valence_spin_splitting_coefficient_α_eV_Å": 0, "conduction_spin_splitting_meV": 0, "conduction_spin_splitting_coefficient_α_eV_Å": 0}, "measured": ["Measured on BaSr2TeO6 (phase not stated): optical gap 5.16 eV (powder, doped with Dy3+, x = 0.02, diffuse reflectance Tauc plot).", "Measured on BaSr2TeO6 (phase not stated): optical gap 5.11 eV (powder, doped with Dy3+, x = 0.04, diffuse reflectance Tauc plot).", "Measured on BaSr2TeO6 (phase not stated): optical gap 5.17 eV (powder, doped with Dy3+, x = 0.08, diffuse reflectance Tauc plot)."], "ground_state": {"method": "r²SCAN", "program": "dft", "energy_above_hull_meV_per_atom": 97, "magnetic_order": "none"}, "notes_on_the_results": {"notes": ["Without the coupling, neither edge is a threefold level that lies clear of the other bands, so no split-off energy is given."]}, "run_times": {"this_property": ["r²SCAN+SOC single point with band energies (10 atoms, 4×4×4 k-mesh, with a search for the band edges over many further k-points): 9 s on 16 vCPUs (Intel Xeon)."]}}